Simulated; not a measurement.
{"formula": "YPd4Si", "space_group": "Cmmm", "property": "optical response and colour of a metal", "method": {"name": "r²SCAN", "program": "dft", "known_error": "In our tests on 21 metals, its reflectance near 633 nm missed the measured one by 4 percentage points in the median, but by 19 to 28 in copper, TiN and AuAl₂, and in an earlier test by 38 in VN."}, "notes": ["The spectrum is that of independent particles, without local fields or spin–orbit coupling. The free electrons' damping isn't calculated, but taken as 0.1 eV. The transitions between bands are smeared by 0.1 eV, and their lifetimes, which would smooth peaks and dips, are left out.", "A reflectance is a flat surface's at normal incidence, and the colour is that of its mirror reflection in daylight. They and ε are means over polarisations. The film is free-standing and has that mean ε, and the sunlight is AM1.5G. The sphere is far smaller than the wavelength, and a value for a range is a mean over photon energy.", "The lowest plasmon is taken as the first energy at which ε₁ rises through zero with an ε₂ under 2, or under 5 if that zero is sharp. The strongest peak of energy loss can lie far higher. Over 8 eV ε₁ often grazes zero, so the plasmon can be many eV wide, and another zero could have counted. Its energy hasn't been tested against measurement."], "structure": {"cell": {"a": 5.511, "b": 8.414, "c": 4.378}, "sites": [["Y", "2a", 0, 0, 0], ["Pd", "4f", 0.25, 0.25, 0.5], ["Pd", "4i", 0, 0.342, 0], ["Si", "2c", 0.5, 0, 0.5]], "relaxed_in": "r²SCAN", "starting_structure": "a guess, made by putting other elements into another crystal's structure, and relaxing or resizing it with learned potentials"}, "values": {"unscreened_plasma_energy_of_free_electrons_eV": 4.74, "least_unscreened_plasma_energy_over_polarisations_eV": 3.84, "polarisation_of_plasmon_and_onset": "along b", "lowest_plasmon_eV": 12.23, "interband_onset_eV": null, "reflectance_percent": {"450 nm": 50, "550 nm": 58, "633 nm": 64, "650 nm": 65}, "permittivity_at_633_nm": {"ε1": -9.4, "ε2": 15}, "interband_ε2": {"0.5 eV": 84, "0.75 eV": 59, "1 eV": 40, "1.25 eV": 31, "1.5 eV": 24, "2 eV": 14, "3 eV": 9.7, "5 eV": 5.7}, "plasmonic_quality_−ε1/ε2_at_633_nm": 0.62, "colour_CIELAB": {"L*": 81, "a*": 2, "b*": 8, "C*": 8}, "sunlight_absorbed_by_an_opaque_piece_percent": 35, "daylight_through_a_10_nm_film_percent": 31, "width_of_hyperbolic_range_eV": 0.0, "absorption_of_a_small_sphere_in_water_um2_per_um3": {"400 to 700 nm": 22, "700 to 1350 nm": 4.4}, "mean_interband_ε2_from_800_to_2500_nm": 45}, "ground_state": {"method": "r²SCAN", "program": "dft", "energy_above_hull_meV_per_atom": 91, "magnetic_order": "none"}, "notes_on_the_results": {"notes": ["The free electrons' plasma energy is 4.74 eV (3.8 along a, 5.5 along b and 4.8 along c). The plasmon is given for light polarised along b, where the crystal conducts best. That polarisation's ε₁ first rises through zero at 3.25 eV, but with an ε₂ of 9.4 that is too damped to count as a plasmon. The lowest zero that is sharp, or has little loss, is the plasmon at 12.23 eV.", "For light polarised along b, the ε₂ of the transitions between bands is already over 1 at 0.3 eV, the lowest energy that is looked at, so no onset is given. A clear window, in which it stays under 1 just above the plasmon, is looked for only where the plasmon lies under 5 eV.", "At 633 nm, by axis, ε is −8.9 + 17i along a, −6.4 + 14i along b and −13 + 15i along c. Depending on the polarisation, it reflects 63% along a, 59% along b and 70% along c, a contrast of 11 points.", "The absorption of a small sphere of it in water has no strong, clear peak between 0.5 and 5 eV, but rises to 90 μm² per μm³ by 5 eV. The sphere's plasmon needs ε₁ near −3.5 and a small ε₂.", "From 6.38 eV to 8 eV, the highest that is looked at, ε₁ is negative for one polarisation and positive for another, and that is the widest of several such stretches. But to count as hyperbolic it has to be larger in size than ε₂ in both, and no such range is 0.05 eV wide. Within that stretch it comes nearest at 7.60 eV, where ε is 2.0 + 5.0i along a, −1.3 + 3.8i along b and 0.24 + 3.7i along c."]}, "run_times": {"this_property": ["r²SCAN single point with independent-particle optics (6 atoms, 576 k-points, 288-point k-mesh for the optics, 101 bands, k·p interpolation between the k-points): 75 s on 4 vCPUs (Intel Xeon)."]}}